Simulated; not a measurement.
{"formula": "LuCo3B2", "space_group": "P6/mmm", "property": "sound speeds, the Debye temperature, and rough estimates of the thermal conductivity", "method": {"name": "Christoffel's equation for sound, starting from the crystal as relaxed in vdW-DF-cx", "program": "VASP 6.6.1", "run_in": "vdW-DF-cx", "by_quantity": ["Debye temperature, longitudinal speed of sound, transverse speed of sound: vdW-DF-cx, from the elastic constants"], "in_general": "The elastic constants, from strained cells in the ground state's own method, give the speeds and the Debye temperature. Cahill's model gives the conductivity of a glass, and Slack's formula a rough one for the crystal, with no scattering calculated and the anharmonicity guessed from Poisson's ratio. In our test on 51 measured crystals, with r²SCAN's elastic constants, Slack's was typically off by a factor of 2.6, either way. The ground state's own program gives the stresses. Our own scripts fit the elastic constants to them, and apply the published formulas."}, "values": {"longitudinal_sound_speed_of_a_polycrystal_in_km/s": 6.44, "shear_sound_speed_of_a_polycrystal_in_km/s": 3.72, "Debye_mean_of_the_sound_speeds_in_km/s": 4.12, "highest_sound_speed_in_any_direction_in_km/s": 6.57, "lowest_sound_speed_in_any_direction_in_km/s": 3.31, "acoustic_impedance_of_a_polycrystal_in_MRayl": 64.2, "Debye_temperature_from_the_elastic_constants_in_K": 563, "least_lattice_thermal_conductivity_at_300_K_by_Cahill's_model_in_W/(m_K)": 1.32, "lattice_thermal_conductivity_at_300_K_by_Slack's_formula_in_W/(m_K)": null}, "structure": {"cell": {"a": 4.893, "c": 3.003}, "sites": [["Lu", "1a", 0, 0, 0], ["Co", "3g", 0.5, 0, 0.5], ["B", "2c", "1/3", "2/3", 0]], "relaxed_in": "vdW-DF-cx", "starting_structure": "a measured one from the Crystallography Open Database"}, "notes_on_the_results": {"notes": ["Sound, from the elastic constants by VASP's vdW-DF-cx: in a polycrystal 6.44 km/s lengthwise and 3.72 in shear, from a bulk modulus of 230 GPa, a shear modulus of 138 GPa and a density of 9.96 g/cm³. Its acoustic impedance is 64.2 MRayl.", "The three waves' speeds in km/s are 6.49, 3.96 and 3.84 along a; 5.95, 3.84 and 3.84 along c. Over all directions they range from 3.31 to 6.57.", "Debye temperature: 563 K, from a mean speed of 4.12 km/s, which is over the single crystal's directions and weights the slowest waves most.", "Cahill's model gives 1.32 W/(m K) at 300 K for the conductivity that its lattice would have as a glass, which is roughly the least that it could have.", "In vdW-DF-cx it is a metal, whose electrons carry and scatter heat, so Slack's estimate is left out."]}, "run_times": {"this_calculation": ["The learned potential PET-OMat, finite-difference Hessian to precondition DFT's relaxation, 4 runs (6 atoms): 1 to 7 s each on 4 vCPUs (Intel Xeon), summing to 16 s.", "VASP, vdW-DF-cx relaxation in a fixed cell for the elastic constants, 4 runs (6 atoms, 4,312 k-points): from 97 s (1 step) to 19 min (2 steps) on 16 vCPUs, summing to 38 min.", "Together these used 10 vCPU-hours."]}}